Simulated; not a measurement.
{"formula": "Rb3TaS4", "space_group": "Pnma", "property": "Bader charges", "method": {"name": "r²SCAN+rVV10, with Bader's analysis of the density", "program": "our DFT code", "known_error": "In our tests on over 100 crystals, our DFT code's and VASP's mean charges of an element differed by 0.01 e in the median, and by about 0.3 e at most, in perchlorates, where our DFT code's match a calculation with all the electrons."}, "notes": ["A Bader charge is not an oxidation state: in a salt it's usually smaller, and in an alloy it also counts how the atoms share the space.", "Our own script averages the atoms' charges, and gives any maximum of the density on a bond between two like atoms of a non-metal or metalloid to those atoms.", "The values leave out spin–orbit coupling.", "The remaining notes are on the crystal's structure and ground state.", "The gap in r²SCAN+rVV10 is typically 20 to 30% too narrow, by our tests."], "structure": {"cell": {"a": 9.559, "b": 10.975, "c": 9.601}, "sites": [["Rb", "4c", 0.1422, 0.25, 0.0853], ["Rb", "8d", 0.0509, 0.5419, 0.29], ["Ta", "4c", 0.2179, 0.25, 0.5159], ["S", "4c", -0.0015, 0.25, 0.4226], ["S", "4c", 0.1999, 0.25, 0.7516], ["S", "8d", 0.1672, 0.5786, 0.9494]], "relaxed_in": "r²SCAN+rVV10", "starting_structure": "a calculated one from the Materials Project"}, "values": {"mean_charges_e": {"Rb": 0.83, "Ta": 2.05, "S": -1.13}, "mean_basin_volumes_Å3": {"Rb": 28.6, "Ta": 14.6, "S": 37.7}}, "ground_state": {"method": "r²SCAN+rVV10", "program": "our DFT code", "energy_above_hull_meV_per_atom": 0, "magnetic_order": "none"}, "run_times": {"this_property": ["Our DFT code, r²SCAN+rVV10 single point with Bader charges (32 atoms, 36 k-points): 35 s on 16 vCPUs (AMD EPYC)."]}}